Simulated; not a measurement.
{"formula": "Ta2V3Fe", "space_group": "R-3m", "property": "relaxed structure and formation energy", "method": {"name": "r²SCAN", "program": "dft", "known_error": "On magnetic metals in our tests, it missed measured formation enthalpies by 0.08 eV per atom and volumes by 2% on average. Its competing phases and elements may have used any of our builds. Put on one zero, their energies agreed within 0.13 meV per atom in nine of ten, but about one magnetic run in fifty ended in another state."}, "notes": ["A learned potential took the relaxation's first steps, and DFT finished it. No distortion of lower symmetry was looked for, except any that an order of spins or orbitals brings, so the crystal may be unstable against one.", "The values with spin–orbit coupling rest on a further run, with no atom moved and the spins started along c. All the others leave it out.", "The hull is built from a list of measured and predicted phases of these elements, in the same method. Most of those were relaxed by a learned potential and then loosely by DFT, which in a few left the potential's cell as it was.", "In our tests the cohesive energies of 22 transition metals missed by 0.4 eV per atom on average, and a compound carries its elements' errors in proportion.", "The states at the Fermi level are averaged over about 0.1 eV.", "The formation energy is relative to bcc Ta, bcc V and ferromagnetic bcc Fe.", "Our list of phases has no other structure of this formula, so none was compared.", "r²SCAN puts the magnetic metals Cr, Fe and Co too low in energy beside many of their compounds, so one that has been made can seem unstable, most of all where that element is among its competing phases. In our tests, the formation energies of CoSb, Co₂P, Zr₂Co, HfCo₂, FeGe, FeSi and Cr₃Si lay about 0.1 to 0.2 eV per atom above measured ones, but those of Pt's alloys with Cr or Fe (CrPt₃, FePt, FePt₃ and Fe₃Pt) lay about as far below.", "r²SCAN can give a metal moments that are too large, or that the real one lacks, and can choose the wrong order."], "structure": {"cell": {"a": 4.99, "c": 12.046}, "sites": [["Ta", "6c", 0, 0, 0.3734], ["V", "9d", 0.5, 0, 0.5], ["Fe", "3a", 0, 0, 0]], "relaxed_in": "r²SCAN", "before_relaxation": {"source": "a calculated one from the Alexandria database", "space_group": "R-3m", "cell": {"a": 5, "c": 12.081}, "sites": [["Ta", "6c", 0, 0, 0.3736], ["V", "9d", 0.5, 0, 0.5], ["Fe", "3a", 0, 0, 0]]}}, "values": {"formation_energy_eV_per_atom": -0.148, "energy_above_hull_meV_per_atom": 0, "cohesive_energy_eV_per_atom": 5.91, "band_gap_eV": 0.0, "states_at_fermi_level_per_eV_per_atom": 0.79, "unenhanced_sommerfeld_coefficient_mJ_per_K2_per_mol_of_atoms": 1.87, "density_g_per_cm3": 10.94, "volume_Å3_per_atom": 14.43, "magnetic_order": "antiferromagnetic", "kind_of_order_is_decided_in_this_method": true, "net_moment_μB_per_formula_unit": 0.0, "formation_energy_with_spin_orbit_eV_per_atom": -0.151, "band_gap_with_spin_orbit_eV": 0.0, "states_at_fermi_level_with_spin_orbit_per_eV_per_atom": 0.81, "dimensions_of_bonding": 3, "is_polar": false, "nearest_neighbours_Å": {"V–Fe": 2.47, "Ta–V": 2.88}, "neighbours": {"Ta": "9 V (3 at 2.88 and 6 at 2.92 Å), 3 Fe at 2.92 Å and 4 Ta (3 at 3.04 and 1 at 3.05 Å)", "V": "2 Fe at 2.47 Å, 4 V at 2.50 Å and 6 Ta (2 at 2.88 and 4 at 2.92 Å) [icosahedron]", "Fe": "6 V at 2.47 Å and 6 Ta at 2.92 Å [icosahedron]"}, "lowest_mixture_of_other_formulas": [{"formula": "TaV2", "space_group": "P6_3/mmc", "share_of_atoms": 0.667, "formation_energy_eV_per_atom": -0.136, "structure_is_by_analogy": true}, {"formula": "Ta2VFe3", "space_group": "P6_3/mmc", "share_of_atoms": 0.333, "formation_energy_eV_per_atom": -0.139, "structure_is_by_analogy": true}], "energy_above_that_mixture_meV_per_atom": -11}, "notes_on_the_results": {"notes": ["The TaV₂ in the mixture lies 15 meV per atom below a measured form, which is in space group Fd-3m (COD 1527465).", "The relaxed crystal is itself among the listed phases, one built by analogy with a form of Ta₂V₃Mn."]}, "run_times": {"relaxation_and_ground_state": ["The learned potential PET-OMat, first guess at the structure, which DFT may not use (6 atoms): 6 s on 4 vCPUs (Intel Xeon).", "r²SCAN single point, 11 runs: from 8 s (6 atoms, 8×8×8 k-mesh, light settings) to 32 s (12 atoms, 256 k-points, spin-polarised, light settings) on 4 vCPUs (AMD EPYC), summing to 3.4 min.", "r²SCAN single point, 8 runs (12 atoms, spin-polarised): from 16 s (512 k-points) to 29 s (500 k-points) on 16 vCPUs (AMD EPYC), summing to 3.3 min.", "r²SCAN relaxation, 4 runs (spin-polarised): from 9 s (6 atoms, 432 k-points, 5 steps) to 33 s (12 atoms, 196 k-points, 7 steps) on 16 vCPUs (AMD EPYC), summing to 71 s.", "r²SCAN single point, 2 runs (6 atoms, spin-polarised, light settings): 31 s (448 k-points) and 31 s (8×8×8 k-mesh) on 4 vCPUs (AMD EPYC).", "r²SCAN single point with band energies (12 atoms, 512 k-points, bands at 150 k-points, spin-polarised): 28 s on 16 vCPUs (AMD EPYC).", "r²SCAN single point with density of states (12 atoms, 108 k-points, 864-point k-mesh for the density of states, spin-polarised): 11 s on 16 vCPUs (AMD EPYC).", "r²SCAN+SOC single point with density of states (12 atoms, 108 k-points, 864-point k-mesh for the density of states): 38 s on 16 vCPUs (AMD EPYC).", "Together these used 1.8 vCPU-hours."]}}